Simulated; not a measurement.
{"formula": "K2CuMgBr5", "space_group": "Cmc2_1", "property": "spin–orbit splittings at the band edges", "method": {"name": "r²SCAN with spin–orbit coupling", "program": "dft", "known_error": "In our tests on 11 semiconductors with no atom heavier than tellurium, r²SCAN's split-off energies were typically 5% under the measured ones (in Carrier and Wei, arXiv:cond-mat/0403409), while its gaps are usually too narrow, and its spin splittings have had only one test against measurement (Sakano et al., arXiv:1205.3005)."}, "notes": ["The bands, and so the gap, were made self-consistent with spin–orbit coupling, with no atom moved.", "Coordinates of k are in the reciprocal axes of the conventional cell.", "The remaining notes are on the crystal's structure and ground state.", "r²SCAN binds monovalent Cu in halides too weakly against divalent Cu and the metal, by 0.3 to 0.5 eV for each Cu atom in our tests against measurement. So it makes the real CuCl, CuBr and CuI unstable, and halides with less Cu too stable.", "r²SCAN+rVV10 puts Cu's and Ag's filled d levels too high, so such a compound's gap is typically 1 to 2 eV too narrow, and can close."], "structure": {"cell": {"a": 4.086, "b": 18.595, "c": 13.192}, "sites": [["K", "4a", 0, 0.1181, 0], ["K", "4a", 0, 0.1265, 0.3719], ["Cu", "4a", 0, 0.4465, 0.2634], ["Mg", "4a", 0, 0.2035, 0.6742], ["Br", "4a", 0, 0.0591, 0.6648], ["Br", "4a", 0, 0.2945, 0.0382], ["Br", "4a", 0, 0.3044, 0.316], ["Br", "4a", 0, 0.3435, 0.6847], ["Br", "4a", 0, 0.5015, 0.424]], "relaxed_in": "r²SCAN+rVV10", "starting_structure": "a calculated one from the Alexandria database"}, "values": {"r²SCAN_gap_without_the_coupling_eV": 2.39, "r²SCAN_gap_with_the_coupling_eV": 2.37, "valence_top_at": "near k = (0.03, 0.03, 0)", "conduction_bottom_at": "Γ", "valence_spin_splitting_meV": 20, "valence_spin_splitting_coefficient_α_eV_Å": 0.24, "conduction_spin_splitting_meV": 0, "conduction_spin_splitting_coefficient_α_eV_Å": "under 0.05"}, "ground_state": {"method": "r²SCAN+rVV10", "program": "dft", "energy_above_hull_meV_per_atom": 18, "magnetic_order": "none"}, "notes_on_the_results": {"notes": ["Without the coupling, neither edge is a threefold level that lies clear of the other bands, so no split-off energy is given.", "Spins at the valence edge: the band's two branches lie 20 meV apart. The edge lies 0.044 Å⁻¹ from Γ, where time reversal makes them meet, and 2.6 meV higher than the band there. Near Γ they part by 2αk, with a linear coefficient α of 0.24 eV Å along [1 0 0] and next to nothing across it. The spins keep mostly to one axis, along [0 1 0]. Their component along it makes up 100% of their squared length, with each direction of k weighted by its splitting squared. Rashba's pattern makes up 51% of the spins' squared length, with the same weights.", "Spins at the conduction edge: the band's two branches lie within 1 meV of each other. Near Γ they have no splitting that is linear in k, or one with a coefficient under 0.05 eV Å. The fit gives about 0.018, which is too small to be resolved here."]}, "run_times": {"this_property": ["r²SCAN single point, 2 runs (18 atoms): 24 s (20 k-points) and 59 s (80 k-points) on 4 vCPUs (Intel Xeon).", "r²SCAN single point with band energies (18 atoms, 20 k-points, bands at 48 k-points): 25 s on 16 vCPUs (Intel Xeon).", "r²SCAN single point with band energies (18 atoms, 20 k-points, bands at 4 k-points): 26 s on 4 vCPUs (Intel Xeon).", "r²SCAN+SOC single point with band energies (18 atoms, 20 k-points, with a search for the band edges over many further k-points): 2.2 min on 16 vCPUs (Intel Xeon).", "Together these used 49 vCPU-minutes."]}}